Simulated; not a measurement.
{"formula": "MgSiN2", "space_group": "Pna2_1", "property": "point defect", "of": {"defect": "N vacancy", "site": ["N", "4a", 0.1094, 0.1557, 0.423]}, "method": {"name": "HSE06 supercell at one k-point, with the atoms held where r²SCAN left them after a search in PBEsol, and corrected for its size", "program": "VASP 6.6.1, with our DFT code for the band gap and the permittivities, and pydefect 0.10.1 for the correction", "known_error": "Seven anion vacancies' levels were 0.5 eV from measured ones on average."}, "notes": ["The remaining notes are on the crystal's structure and ground state.", "The gap in r²SCAN is typically 20 to 30% too narrow, by our tests."], "caution": "Some of these results are doubtful; see the notes after them.", "structure": {"cell": {"a": 5.271, "b": 6.454, "c": 4.985}, "sites": [["Mg", "4a", 0.0846, 0.1228, 0], ["Si", "4a", 0.0701, 0.6255, 0.0124], ["N", "4a", 0.0484, 0.5953, 0.3594], ["N", "4a", 0.1094, 0.1557, 0.423]], "relaxed_in": "r²SCAN", "starting_structure": "a calculated one from the Materials Project"}, "values": {"host_band_gap_eV": 5.53, "stable_charges": [3, 2, 1, 0, -1, -2], "transition_levels": [{"charges": "+3/+2", "above_valence_band_eV": 0.64, "below_conduction_band_eV": 4.89}, {"charges": "+2/+1", "above_valence_band_eV": 0.82, "below_conduction_band_eV": 4.71}, {"charges": "+1/0", "above_valence_band_eV": 3.65, "below_conduction_band_eV": 1.88}, {"charges": "0/-1", "above_valence_band_eV": 4.19, "below_conduction_band_eV": 1.34}, {"charges": "-1/-2", "above_valence_band_eV": 5.52, "below_conduction_band_eV": 0.01}]}, "ground_state": {"method": "r²SCAN", "program": "our DFT code", "energy_above_hull_meV_per_atom": 0, "magnetic_order": "none"}, "notes_on_the_results": {"notes": ["Charges from +3 to −3 were calculated, in a supercell of 64 atoms whose images lie 9.7 Å apart. There, at one mean-value k-point, away from Γ, VASP relaxed 17 defect structures with PBEsol, and then, with r²SCAN, the best at each charge that the defect held. A relaxation stops, often at its first step in the second functional, once it is predicted to gain under 4 meV more in the first or 8 meV in the second, and that gain is counted. One that runs out of steps may have up to 50 meV left. The size correction (after Kumagai and Oba) uses a static permittivity of 7.5 to 9.3 by axis. Of two sites it is on the one that is lowest at a charge of +3, by 0.09 eV in PBEsol. Its other charges were started only there, and on another site its levels may differ.", "VASP then ran HSE06 on seven of the defect's structures and on the perfect cell, with the atoms held. Those are the states that were stable in r²SCAN or might become so, and the hybrid hasn't tested any other charge. The valence-band top is the perfect cell's highest level, moved by r²SCAN's step from its k-point to the true top, and the gap of 5.5 eV is HSE06's by our DFT code.", "As the Fermi level rises through the gap, the defect's charge goes from +3 to +2, then +1, then 0, then −1, then −2. (+3/+2) lies 0.64 eV above the valence-band top and 4.89 eV below the conduction-band bottom. (+2/+1) lies 0.82 eV above the valence-band top and 4.71 eV below the conduction-band bottom. (+1/0) lies 3.65 eV above the valence-band top and 1.88 eV below the conduction-band bottom. (0/−1) lies 4.19 eV above the valence-band top and 1.34 eV below the conduction-band bottom. (−1/−2) lies 5.52 eV above the valence-band top and 0.01 eV below the conduction-band bottom.", "Counting from the valence-band top, the study from r²SCAN's energies, in the same gap, has (+3/+2) at 0.60 eV; (+2/+1) at 0.92 eV; (+1/0) at 3.67 eV; (0/−1) at 4.34 eV; (−1/−2) at 5.52 eV.", "At a charge of +3, its 2 nearest Si (at first 1.76 Å away) move about 0.45 Å outwards, and its 2 nearest Mg (at first 2.11 Å away) move about 0.35 Å outwards. At a charge of +2, with one unpaired electron and 76% of the atoms' spin on six N and two Si, its 2 nearest Si (at first 1.76 Å away) move about 0.25 Å outwards, and its 2 nearest Mg (at first 2.11 Å away) move by 0.1 to 0.3 Å outwards. At a charge of +1, its 2 nearest Si (at first 1.76 Å away) move about 0.05 Å outwards, and its 2 nearest Mg (at first 2.11 Å away) move about 0.1 Å outwards. At a charge of 0, with one unpaired electron and 66% of the atoms' spin on two Si and one N, its 2 nearest Si (at first 1.76 Å away) move about 0.05 Å outwards, and its 2 nearest Mg (at first 2.11 Å away) move about 0.05 Å inwards. At a charge of −1, its 2 nearest Si (at first 1.76 Å away) move about 0.05 Å outwards, and its 2 nearest Mg (at first 2.11 Å away) move about 0.2 Å inwards.", "That near the conduction-band bottom, and at so high a charge, (−1/−2) may not lie in the gap at all, given the error of the correction for the cell's size.", "The charge +2 is stable by only 0.09 eV, which is within this method's error, so it may not be stable at all. HSE06 often makes so wide a gap too narrow, by a few tenths of an eV or, in the widest, by over 2 eV, so levels may lie further from one edge or both than is given, and one just inside the true gap may be missed.", "The remaining notes are on the crystal's structure and ground state.", "Learned potentials relaxed some other structures of this formula and put them higher, and DFT didn't calculate them, so one may still be lower."]}, "run_times": {"this_property": ["Our DFT code, r²SCAN single point (16 atoms, 72 k-points): 8 s on 4 vCPUs (Intel Xeon).", "Our DFT code, HSE06 single point with band energies (16 atoms, 36 k-points, bands at 1 k-point): 19 s on 16 vCPUs (AMD EPYC).", "Our DFT code, r²SCAN single point with band energies (16 atoms, 108 k-points, bands at 4 k-points): 9 s on 4 vCPUs (AMD EPYC).", "Our DFT code, r²SCAN DFPT Γ-point phonons, permittivity and Born charges with their ground state (16 atoms, 72 k-points, 288-point k-mesh for the field's response in a reduced basis): 4.5 min on 16 vCPUs (AMD EPYC).", "pydefect, finite-size charge corrections, 26 runs: 2 to 3 s each on 4 vCPUs (AMD EPYC), summing to 58 s.", "Its runs, timed or not, include those on the perfect crystal, and the semilocal search for the defect's structures."]}}